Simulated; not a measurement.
{"fragment": "CH4", "formula": "CH4", "covered_by": "CH3*, 10 in the cell, or 7.4 a nm²", "face": "Ru(10-15)", "about": "Part of a network of reactions for the thermal atomic layer deposition of Ru on itself. The slab was cut from the crystal at rev-vdW-DF2's lattice (a = 2.711, c = 4.276 Å), and is 7.2 Å thick, with its lowest 50% of atoms held. It has narrow (0001) terraces, between steps of both close-packed sorts. In rev-vdW-DF2's tests of this slab with Cl, CO and an adatom, a finer k-mesh than the energies' moved an energy of adsorption by up to 0.01 eV (0.6%), a wider cell (where the site was the same) by 0.01 eV (0.6%), and more held layers by 0.13 eV (7.0%), where the percentages are of those energies' mean size.", "method": "Plane-wave PAW DFT in our DFT code. rev-vdW-DF2 made the structures and vibrations, from starts that learned potentials proposed, and r²SCAN+rVV10, optB88-vdW and RPBE are single points on those structures. optB88-vdW is close kin to rev-vdW-DF2, so their agreement shows little. RPBE has no dispersion, so it binds large fragments too weakly, to the slab and to each other. A star marks what is adsorbed. Energies are electronic, with no zero-point energy unless they say so. PET-MAD ran with D3 dispersion. The slab is Ru80, with its lowest 40 atoms held, in a cell of 1.35 nm² by 25 Å, with a dipole correction. Its k-mesh is 2×2 shifted for structures and 3×3 for energies, which are extrapolated from a Gaussian smearing of 0.2 eV. Each energy had a search for lower electronic states. rev-vdW-DF2's also tested for a magnet, and the other methods have spin only where it found one. In a bond or a structure the slab's atoms are marked (s) and the layer's (l), and z is from the slab's highest atom under the layer alone. Atoms count as bonded within 1.22 times the sum of their covalent radii plus 0.1 Å, and hollows of different stacking aren't told apart. Wavenumbers are with the slab held still, so by the reduced mass the stretch of a bond to one of its atoms is too low, by up to about half where that atom is much the lighter. The layer is held still too, so the stretch of a heavy atom's bond to one of its light atoms can be several times too low. The layer's copies are spectators, and whatever the equation names is added to them. Every structure has that same count, which stay whole on the slab but are arranged anew, and its energy is taken against the layer alone, as its own search arranged it, which needn't be the lowest way. What is added can squeeze the spectators into the rest of a small cell, which can cost more than on a wide face at this coverage. Only a metal atom that is added, bare or in a complex, may bond to spectators, and not if one of its ligands is their like. Any other bond to one counts as another species, and so as another step. Whether such a layer would form, or last at a process's temperature, isn't tested here.", "the_layer_alone_in_rev-vdW-DF2": {"copies_by_their_bonds": {"C to 2 Ru": 5, "C to 1 Ru": 2, "C to 3 Ru": 2, "C to 2 Ru; H to 1 Ru": 1}}, "known_errors": ["Against 9 binding energies of H, O and small molecules on Ru, Rh and Ir, derived from measurements, the mean absolute error was 0.33 eV (29% of the mean size) in rev-vdW-DF2, 0.49 (43%) in r²SCAN+rVV10, 0.33 (29%) in optB88-vdW and 0.29 (25%) in RPBE. In rev-vdW-DF2, all of them were too strong. RPBE's error is mostly that of NH₃ and two alkanes, which it binds too weakly or not at all. In rev-vdW-DF2, 7 differences between them of over 0.2 eV (0.61 on average) were 25% off, and 100% had the right sign. So rev-vdW-DF2 missed our pass mark (0.2 eV and 25%, with differences under 50% off and 85% right in sign). Trends between faces are barely tested. No measured case had a halogen, a precursor or a large ligand, or was on Mo or a compound.", "That check is of clean faces. Among spectators only two values were checked, water's binding among O on Ru and CO's barrier to burning among O on Rh (with 0.44 of a layer, against the measured 0.5), and the mean absolute error was 0.18 eV (20% of the mean size) in rev-vdW-DF2, 0.33 (37%) in r²SCAN+rVV10, 0.18 (21%) in optB88-vdW and 0.27 (30%) in RPBE. These are too few for a pass.", "A lower arrangement may exist. A fragment that is no step's reactant has seldom had such a start.", "Of 161 random states and tops on covered faces, a search twice as long from another seed found one lower by over 0.1 eV for 29 (18%), by 1.12 eV at most, and only a higher one for 25. It found one for 1 of the 2 that had none.", "In 14 random cases with no spin in the narrower cells, VASP's r²SCAN+rVV10 gave the saddles' heights over their two ends within 0.008 eV of this program's on average (1.0% of their mean size), and 0.04 eV at worst."], "search": "The learned potential PET-MAD relaxed 64 starts, and then 32 changes to the lowest. Another learned potential relaxed the lowest again. DFT relaxed 5 of the proposed structures.", "reaction": "CH4(g) → CH4*", "its_energy_eV": {"covered": {"rev-vdW-DF2": -0.19, "r²SCAN+rVV10": -0.22, "optB88-vdW": -0.24, "RPBE": 0.12, "range": "0.36 eV, 187% of their mean size (0.05 eV without RPBE)", "signs": "differ, but only by RPBE's"}, "clean": {"rev-vdW-DF2": -0.3, "r²SCAN+rVV10": -0.43, "optB88-vdW": -0.31, "RPBE": 0.09}}, "rise_from_the_clean_face_eV": {"rev-vdW-DF2": 0.11, "r²SCAN+rVV10": 0.22, "optB88-vdW": 0.07, "RPBE": 0.03, "range": "0.19 eV, 177% of their mean size (0.15 eV without RPBE)", "signs": "too near zero to tell"}, "in_rev-vdW-DF2": {"bonded": "it lies clear of the slab", "bonded_on_the_clean_face": "no bond to the slab", "bonds_to_the_slab_Å": "none, and the nearest contact is 3.86 Å", "own_bonds_Å": {"C1–H2": 1.1, "C1–H3": 1.1, "C1–H4": 1.1, "C1–H5": 1.1}, "bader_charge_e": -0.01, "bader_charges_e": {"C1": -0.01, "H2": -0.01, "H3": -0.0, "H4": 0.0, "H5": 0.0}, "work_function_eV": {"the_layer_alone": 4.05, "with_it": 4.02}, "wavenumbers_cm-1": "21i 50 70 79 151 157 1287 1288 1289 1504 1505 2937 3038 3049 3054", "to_the_nearest_spectators_Å": ["H2–H(l) 2.35", "H2–H(l) 2.38", "H2–H(l) 2.45"], "structure_Å": "C1 0.00 0.00 3.56; H2 -0.15 -0.10 2.47; H3 1.06 0.22 3.76; H4 -0.28 -0.94 4.05; H5 -0.62 0.82 3.94; H(l) 1.23 -1.62 1.34; H(l) -2.25 -1.18 2.18; H(l) -1.06 1.74 1.13"}, "run_times": ["a search for a fragment's layers with the learned potential PET-MAD (176 atoms): 7,684 s on 16 vCPUs (AMD EPYC).", "anneals by molecular dynamics, and relaxations with a learned potential, and not DFT (120 atoms): 113 s on one shared H100.", "relaxations with a learned potential, and not DFT, 2 runs (120 to 125 atoms): 3 s each on one shared H100.", "rev-vdW-DF2 relaxation of a slab in our DFT code, 9 runs (120 to 125 atoms): 121 to 1,598 s each on 16 vCPUs (AMD EPYC, Intel Xeon).", "rev-vdW-DF2 single point on a slab in our DFT code, with a search for lower electronic states, 3 runs (120 to 125 atoms): 66 to 644 s each on 16 vCPUs (AMD EPYC, Intel Xeon).", "a search for a fragment's poses with the learned potential PET-MAD (85 atoms): 145 s on 16 vCPUs (AMD EPYC).", "a search for a fragment's poses among spectators with the learned potential PET-MAD (125 atoms): 608 s on 16 vCPUs (AMD EPYC).", "r²SCAN+rVV10 single point on a slab in our DFT code, with a search for lower electronic states, 2 runs (120 to 125 atoms): 344 to 520 s each on 16 vCPUs (AMD EPYC, Intel Xeon).", "optB88-vdW single point on a slab in our DFT code, with a search for lower electronic states, 2 runs (120 to 125 atoms): 85 to 290 s each on 16 vCPUs (AMD EPYC, Intel Xeon).", "RPBE single point on a slab in our DFT code, with a search for lower electronic states, 2 runs (120 to 125 atoms): 56 to 111 s each on 16 vCPUs (AMD EPYC, Intel Xeon).", "rev-vdW-DF2 force constants of an adsorbate by finite differences in our DFT code (125 atoms): 961 s on 16 vCPUs (Intel Xeon)."]}